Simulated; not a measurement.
{"formula": "Cs2RhBr4F2", "space_group": "I4/mmm", "property": "effective masses", "method": {"name": "r²SCAN+rVV10 without spin–orbit coupling or phonons, as the bare bands' conductivity masses, averaged over each edge's carriers at 300 K", "program": "The DFT code and BoltzTraP2 26.3.1"}, "notes": ["A carrier's mass is the harmonic mean over directions.", "The distance to the next band is the least at one k-point, among the states within 0.1 eV of the edge.", "The masses are averaged over magnetic domains.", "A density-of-states mass is that of one band with both spins which would hold as many carriers.", "The moments are held in their order, which a real crystal may have lost at 300 K. Another order, even of nearly the same energy, can halve or double a heavy mass.", "Coordinates of k are in the reciprocal axes of the conventional cell.", "The remaining notes are on the crystal's structure and ground state.", "Without a U, the gap in r²SCAN+rVV10 of a compound with moments on an open d shell can be several times too narrow.", "r²SCAN+rVV10 can choose the wrong magnetic order, or give one to a crystal that really has none."], "caution": "Some of these results are doubtful; see the notes after them.", "values": {"electron_mass_mₑ": 7.4, "electron_masses_by_direction_mₑ": {"in the ab plane": 8.7, "along c": 5.7}, "electron_density_of_states_mass_mₑ": 3.5, "effective_density_of_conduction_states_at_300_K_per_cm3": 1.6e+20, "conduction_bottom_at": "zone-boundary point k = (0.5, 0.5, 0)", "distance_to_the_next_conduction_band_of_its_spin_eV": 1.23, "distance_to_the_conduction_bottom_of_the_other_spin_eV": 1.05, "hole_mass_mₑ": 1.3, "hole_masses_by_direction_mₑ": {"in the ab plane": 0.87, "along c": 44}, "hole_density_of_states_mass_mₑ": 2.3, "effective_density_of_valence_states_at_300_K_per_cm3": 8.7e+19, "valence_top_at": "Γ", "distance_to_the_next_valence_band_of_its_spin_eV": 0.02, "distance_to_the_valence_top_of_the_other_spin_eV": 0.01}, "structure": {"cell": {"a": 7.225, "c": 10.479}, "sites": [["Cs", "4d", 0, 0.5, 0.25], ["Rh", "2a", 0, 0, 0], ["Br", "8h", 0.2426, 0.2426, 0], ["F", "4e", 0, 0, 0.1833]], "relaxed_in": "r²SCAN+rVV10", "starting_structure": "a calculated one, made by putting other elements into a structure from the Materials Project or the Crystallography Open Database and relaxing it with the learned potential PET-OMat"}, "ground_state": {"method": "r²SCAN+rVV10", "program": "dft", "energy_above_hull_meV_per_atom": 75, "magnetic_order": "ferromagnetic", "kind_of_order_is_decided_in_this_method": false}, "notes_on_the_results": {"notes": ["The gap of these bands, 0.17 eV, is well under HSE06's, 1.18, so their edges may be other states than the real ones, or have other shapes.", "The remaining notes are on the crystal's structure and ground state.", "The magnetic order is undecided, since the lowest states are too close to rank with confidence.", "A distortion to a lower symmetry strains the crystal by up to 1.3% and shifts atoms by up to 0.02 Å, which is averaged out in the structure that is given.", "The ground state leaves out spin–orbit coupling, which is strong on Rh, and can change or remove the moments, and with them the order and any gap."], "on_the_method": {"known_error": "We have no test on magnets or on bands as narrow as its electrons', whose masses depend strongly on the functional, and whose real carriers often hop as small polarons."}}, "run_times": {"this_property": ["r²SCAN+rVV10 single point with band energies, 5 runs (9 atoms, 5×5×5 k-mesh, spin-polarised): from 9 s (bands at 46 k-points) to 37 s (bands at 320 k-points) on 16 vCPUs (Intel Xeon), summing to 2.0 min.", "BoltzTraP2, band interpolation and Boltzmann transport (9 atoms, 8 bands, 532 irreducible k-points): 6 s on 4 vCPUs (AMD EPYC).", "Together these used 32 vCPU-minutes."]}}